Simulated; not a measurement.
{"formula": "K2PbNb2O7", "space_group": "I4/mmm", "property": "orbital make-up of the electronic states", "method": {"name": "r²SCAN, with Löwdin's projections of the states", "program": "our DFT code", "known_error": "In our tests on 61 crystals, our DFT code and VASP agreed within 0.05 eV on a centre and 1 point on a share nine times in ten, but another choice of orbitals often changes a share by 10 to 60% of itself, and typically moves a centre by 0.1 eV, or by 0.3 for an early metal's d and 0.7 for a metal's p."}, "notes": ["Our DFT code projects the states on free atoms' orbitals, made orthogonal by Löwdin's method, and our own script averages over energy, so counts and shares are approximate.", "A shell's centre is the mean energy of the middle 80% of its filled states, over all its element's atoms, and its marks are the means around their 10% and 90% points. Its count includes its share of the bonds, so a formally empty shell has one too.", "What a shell has below the lowest energy that is counted, as in the 2s bands of N, O and F, is left out, so its count can be short.", "Energies are from the valence-band top, and states are counted down to −12 eV, or −17 for K 3p and Pb 6s. A shell may have gaps between its marks, so its centre is a mean and needn't be a level. Weight in a distant band can pull a mark far out, and the centre too.", "The shares of the highest filled and the lowest empty state are means over any states that are degenerate with them. Those within 0.3 eV can differ, since a flatter band nearby can outweigh that state.", "The rest of the states lies in shells that aren't named, such as most elements' outer s, or in no orbital, as between the atoms. Most metals' empty p shells aren't projected on, so their neighbours' counts and shares take in part of that weight.", "These states are calculated without spin–orbit coupling, which would split Pb 6p.", "The remaining notes are on the crystal's structure and ground state.", "The gap in r²SCAN is typically 20 to 30% too narrow, by our tests."], "structure": {"cell": {"a": 4, "c": 21.764}, "sites": [["K", "4e", 0, 0, 0.1918], ["Pb", "2a", 0, 0, 0], ["Nb", "4e", 0, 0, 0.4019], ["O", "2b", 0, 0, 0.5], ["O", "4e", 0, 0, 0.3174], ["O", "8g", 0, 0.5, 0.0905]], "relaxed_in": "r²SCAN", "starting_structure": "a calculated one from the Alexandria database"}, "values": {"filled_shells": {"K 3p": {"electrons_per_atom": 6.0, "centre_eV": -12.11, "lower_mark_eV": -12.2, "upper_mark_eV": -12.0}, "Pb 6s": {"electrons_per_atom": 1.9, "centre_eV": -5.49, "lower_mark_eV": -7.2, "upper_mark_eV": -0.9}, "Pb 6p": {"electrons_per_atom": 0.8, "centre_eV": -3.21, "lower_mark_eV": -4.8, "upper_mark_eV": -1.4}, "Nb 4d": {"electrons_per_atom": 2.5, "centre_eV": -3.8, "lower_mark_eV": -5.5, "upper_mark_eV": -2.2}, "O 2p": {"electrons_per_atom": 4.9, "centre_eV": -2.3, "lower_mark_eV": -4.6, "upper_mark_eV": -0.7}}, "shares_within_0.3_eV_of_the_valence_band_top_percent": {"O 2p": 92, "Pb 6s": 5, "Pb 6p": 1, "Nb 4d": 1, "the rest": 1}, "shares_within_0.3_eV_of_the_conduction_band_bottom_percent": {"Nb 4d": 95, "O 2p": 4, "the rest": 1}, "shares_of_the_highest_filled_state_percent": {"O 2p": 87, "Pb 6s": 11, "Nb 4d": 1, "the rest": 1}, "shares_of_the_lowest_empty_state_percent": {"Nb 4d": 100}}, "ground_state": {"method": "r²SCAN", "program": "our DFT code", "energy_above_hull_meV_per_atom": 30, "magnetic_order": "none"}, "notes_on_the_results": {"notes": ["The highest energy at which K 3p holds most of the states is −11.95 eV, and the next band begins 4.60 eV above that."]}, "run_times": {"this_property": ["Our DFT code, r²SCAN single point with density of states (12 atoms, 7×7×7 k-mesh, 14×14×14 k-mesh for the density of states): 31 s on 16 vCPUs (Intel Xeon)."]}}